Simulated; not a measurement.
{"formula": "Nd3ReO7", "space_group": "Cmcm", "property": "surface energy and band edges", "of": {"face": "(1 0 1)", "terminations": ["O, with O at 0.28 Å and O at 0.48 Å beneath it as cut", "O, with O at 0.54 Å and O at 0.82 Å beneath it as cut"]}, "method": {"name": "r²SCAN on a slab", "program": "our DFT code", "known_error": "Magnets with a gap are untested, and on ten faces of other crystals ionisation energies were on average 0.8 eV too low in r²SCAN and 0.4 eV off in HSE06, and up to 1.7 and 1.1 too low."}, "notes": ["The slab was started in the crystal's magnetic order, and no other was tried at the face.", "The band edges given are the crystal's own.", "The surface stress is rough: in our test on one face of a metal, it went from 0.8 to 1.9 N/m with the mesh and the thickness.", "The moments are sizes, for each element's outermost atoms, however deep those lie. Each is within a sphere whose radius is about 0.4 of its atom's shortest bond, so a change in that bond at the face changes the value by that alone.", "The cut breaks 14.2 Nd–O (2.39 to 2.56 Å) and 2.0 Re–O (2.00 Å) bonds per nm², for the two new faces together.", "The slab's two sides differ, so its energy and stress are their means, and any pair of numbers is in the order of the terminations.", "The slab's atoms weren't shaken in DFT, so any distortion that orders the orbitals at the face may have been missed. In our tests with a U on six faces whose ions have a choice of orbitals, shaking lowered two surface energies, by 12 and 23%.", "The band edges leave out the 4f levels of Nd, which may really lie in the gap and set the ionisation energy or the affinity.", "Spin–orbit coupling is left out, which can narrow the gap, and move a band edge by tenths of an eV if that has Re character.", "The slab is bare and stoichiometric. A learned potential (PET-OMat) chose its cut and starting positions, from which r²SCAN relaxed it, with its middle held. A reconstruction may have been missed.", "The remaining notes are on the crystal's structure and ground state.", "Nd is calculated as trivalent, with its 4f electrons held in the core, so their moment and levels are left out. Its PAW file is pslibrary's, regenerated with an added f projector that was set by agreement with VASP.", "r²SCAN can choose the wrong magnetic order, or give one to a crystal that really has none."], "caution": "Some of these results are doubtful; see the notes after them.", "values": {"mean_surface_energy_J_per_m2": 0.98, "ionisation_energy_eV": [3.78, 4.11], "electron_affinity_eV": [3.36, 3.69], "work_function_eV": [3.55, 3.87], "mean_tensile_surface_stress_averaged_over_directions_N_per_m": 0.7, "outer_atoms_move_out_from_slab_middle_A": [{"O": -0.09}, {"O": -0.19}], "moment_within_spheres_of_topmost_atoms_μB": [{"Re": 0.42}, {"Re": 0.31}], "their_moment_within_spheres_in_the_crystal_μB": [{"Re": 0.84}, {"Re": 0.84}]}, "structure": {"cell": {"a": 10.906, "b": 7.416, "c": 7.639}, "sites": [["Nd", "4a", 0, 0, 0], ["Nd", "8g", 0.221, 0.3059, 0.25], ["Re", "4b", 0, 0.5, 0], ["O", "4c", 0, 0.4222, 0.25], ["O", "8g", 0.1309, 0.0249, 0.25], ["O", "16h", 0.1253, 0.3154, 0.5383]], "relaxed_in": "r²SCAN", "starting_structure": "a measured one from the Crystallography Open Database", "slab": {"atoms": 132, "thickness_A": 18.8, "surface_cell": {"a": 7.42, "b": 13.31, "gamma": 90.0}}}, "ground_state": {"method": "r²SCAN", "program": "our DFT code", "energy_above_hull_meV_per_atom": 40, "magnetic_order_without_4f_moments": "antiferromagnetic"}, "notes_on_the_results": {"notes": ["Relaxing moves O atoms by up to 1.0 Å, so the values are of a face that has rearranged, and may no longer end as it was cut.", "The slab has next to no gap. That may be because its faces have states of their own or charge passes between them, but also because its d or f electrons have filled other orbitals than in the crystal, so all its values are doubtful.", "A calculation of the band edges in HSE06 failed.", "Another cut of this face gives 0.99 J/m².", "The remaining notes are on the crystal's structure and ground state.", "Without a U, the gap in r²SCAN of a compound with moments on an open d shell can be several times too narrow.", "The ground state leaves out spin–orbit coupling, which is strong on Re, and can change or remove the moments, and with them the order and any gap."]}, "run_times": {"this_property": ["The learned potential PET-OMat, first guess at the structure, which DFT may not use (22 atoms): 10 s on 4 vCPUs (AMD EPYC).", "The learned potential PET-OMat, screening and relaxations of candidate slabs, 3 runs (at most 96 atoms): from 4.7 min (1 face) to 12 min (13 faces) on 16 vCPUs, summing to 25 min.", "Our DFT code, r²SCAN single point, 26 runs (spin-polarised): from 14 s (22 atoms, 120 k-points) to 15 min (66 atoms, 72 k-points, cell with vacuum) on 16 vCPUs, summing to 1.7 h.", "Our DFT code, r²SCAN single point, 2 runs (132 atoms, 40 k-points, spin-polarised, cell with vacuum): 14 to 16 min each on 32 vCPUs.", "Our DFT code, r²SCAN relaxation in a fixed cell, 13 runs (spin-polarised, cell with vacuum): from 65 s (44 atoms, 12 k-points, 9 steps) to 20 min (88 atoms, 15 k-points, 9 steps) on 16 vCPUs, summing to 95 min.", "Our DFT code, r²SCAN single point with band energies (132 atoms, 40 k-points, bands at 17 k-points, spin-polarised, cell with vacuum): 19 min on 32 vCPUs (Intel Xeon).", "Our DFT code, r²SCAN single point with band energies (22 atoms, 36 k-points, bands at 1 k-point, spin-polarised): 41 s on 4 vCPUs (Intel Xeon).", "Our DFT code, r²SCAN single point with band energies, 5 runs (spin-polarised): from 31 s (22 atoms, 64 k-points, bands at 1 k-point) to 9.0 min (66 atoms, 81 k-points, bands at 13 k-points, cell with vacuum) on 16 vCPUs, summing to 28 min.", "Our DFT code, HSE06 single point with band energies (22 atoms, 36 k-points, bands at 3 k-points, spin-polarised): 7.5 min on 16 vCPUs (AMD EPYC).", "Our DFT code, HSE06 single point, unfinished, 3 runs (88 atoms, 6 k-points, spin-polarised, cell with vacuum): 5.0 to 5.1 h each on 32 vCPUs, summing to 15 h.", "Our DFT code, HSE06 single point, unfinished (44 atoms, 16 k-points, spin-polarised, cell with vacuum): 5.0 h on 16 vCPUs (Intel Xeon).", "Our DFT code, HSE06 single point (44 atoms, 9 k-points, spin-polarised, cell with vacuum): 74 min on 16 vCPUs (Intel Xeon).", "Together these used 677 vCPU-hours.", "These runs were for 6 cuts of its faces together."]}}